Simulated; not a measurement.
{"formula": "RbInS2", "space_group": "C2/c", "property": "relaxed structure and ground state", "method": {"name": "vdW-DF3-opt2", "program": "VASP 6.6.1", "in_general": "The crystal is relaxed with density functional theory in VASP, a plane-wave PAW code, using vdW-DF3-opt2, a nonlocal van der Waals functional, with spin. DFT starts from a learned potential's guess (PET-MAD or PET-OMat) where that lies near the starting structure, and from the starting structure too where the guess goes far. A few collinear magnetic orders are tried wherever a moment survives, and the relaxation keeps the starting symmetry unless such an order lowers it. All this is at 0 K, for perfectly ordered crystals, without zero-point energy, spin–orbit coupling or a Hubbard U. VASP gives the energies, forces and stresses, and our own optimiser moves the atoms and the cell, with the stress corrected for the finite cutoff."}, "values": {"volume_Å3_per_atom": 29.42, "density_g_per_cm3": 3.73, "formation_energy_eV_per_atom": -1.011, "band_gap_eV": 2.06, "least_direct_gap_eV": 2.06, "magnetic_order": "none"}, "structure": {"cell": {"a": 11.082, "b": 11.082, "c": 15.582, "beta": 100.28}, "sites": [["Rb", "8f", 0.0348, 0.1876, 0.3876], ["Rb", "8f", 0.216, 0.4381, 0.1146], ["In", "8f", 0.1016, 0.1881, 0.6589], ["In", "8f", 0.1472, 0.4368, 0.8413], ["S", "4e", 0, 0.4264, 0.25], ["S", "4e", 0, 0.9487, 0.25], ["S", "8f", 0.0473, 0.3129, 0.9407], ["S", "8f", 0.2025, 0.0625, 0.5603], ["S", "8f", 0.2387, 0.1877, 0.2497]], "relaxed_in": "vdW-DF3-opt2", "starting_structure": "a measured one from the Crystallography Open Database", "before_relaxation": {"space_group": "C2/c", "cell": {"a": 11.065, "b": 11.064, "c": 15.58, "beta": 100.24}, "sites": [["Rb", "8f", 0.0349, 0.1875, 0.3878], ["Rb", "8f", 0.2155, 0.4381, 0.1122], ["In", "8f", 0.1018, 0.1883, 0.6598], ["In", "8f", 0.1467, 0.4367, 0.8404], ["S", "4e", 0, 0.4285, 0.25], ["S", "4e", 0, 0.9464, 0.25], ["S", "8f", 0.0467, 0.3128, 0.938], ["S", "8f", 0.2034, 0.0625, 0.5638], ["S", "8f", 0.2412, 0.1878, 0.2498]]}}, "measured": ["Measured at an unlisted temperature: a = 11.065 Å, b = 11.064 Å, c = 15.580 Å and β = 100.24° (Huang et al., Journal of Solid State Chemistry 178, 2128, 2005; COD 1535651). The relaxed volume is 0.3% larger. In the measured cell, the relaxed fractional coordinates put every atom within 0.06 Å of its measured place."], "notes_on_the_results": {"notes": ["Relaxed RbInS₂: space group C2/c, 32 atoms in the primitive cell, 29.42 Å³ per atom, 3.73 g/cm³", "Neighbours: Rb1 has 8 S (6 at 3.28 to 3.39 and 2 at 3.99 to 4.00 Å) and 2 Rb at 3.91 and 3.92 Å. Rb2 has 8 S (6 at 3.31 to 3.46 and 2 at 4.00 to 4.02 Å), 2 Rb at 3.91 and 3.92 Å and 2 In at 3.99 Å. In1 and In2 have 4 S at 2.47 to 2.48 Å [InS₄ tetrahedron, angles 104 to 112°]. S1, S2 and S5 have 2 In at 2.48 Å (105° apart) and 4 Rb at 3.38 to 3.46 Å. S3 and S4 have 2 In at 2.47 to 2.48 Å (104 to 105° apart) and 4 Rb (2 at 3.28 to 3.32 and 2 at 3.99 to 4.02 Å). The shortest In–In distance is 3.90 Å.", "Formation energy: −1.011 eV per atom, from bcc Rb (space group Im-3m), tetragonal In (space group I4/mmm) and orthorhombic S₈ (space group Fddd).", "Magnetism: no moments survive from a start with parallel spins.", "Band gap (vdW-DF3-opt2): 2.06 eV, direct, at Γ. The valence bands are as high at a point near k = (0.13, 0.13, −0.04), to within 0.01 eV. Here k is in the reciprocal axes of the conventional cell."]}, "run_times": {"this_calculation": ["The learned potential PET-MAD, first guess at the structure, which DFT may not use (32 atoms): 13 s on 4 vCPUs (AMD EPYC).", "VASP, vdW-DF3-opt2 single point, 2 runs (32 atoms): 5.5 min (9 k-points, spin-polarised, light settings) and 7.3 min (24 k-points) on 32 vCPUs (AMD EPYC).", "The learned potential PET-OMat, finite-difference Hessian to precondition DFT's relaxation (32 atoms): 11 s on 4 vCPUs (Intel Xeon).", "VASP, vdW-DF3-opt2 relaxation (32 atoms, 9 k-points, 3 steps): 16 min on 32 vCPUs (AMD EPYC).", "VASP, vdW-DF3-opt2 single point with band energies (32 atoms, 12 k-points, bands at 78 k-points): 61 min on 32 vCPUs (AMD EPYC).", "Together these used 48 vCPU-hours."]}}